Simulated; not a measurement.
{"formula": "Sc3FeCo8", "space_group": "R3m", "property": "relaxed structure and formation energy", "method": {"name": "r²SCAN", "program": "dft", "known_error": "On magnetic metals in our tests, it missed measured formation enthalpies by 0.08 eV per atom and volumes by 2% on average. Its competing phases and elements may have used any of our builds. Put on one zero, their energies agreed within 0.13 meV per atom in nine of ten, but about one magnetic run in fifty ended in another state."}, "notes": ["A learned potential took the relaxation's first steps, and DFT finished it. No distortion of lower symmetry was looked for, except any that an order of spins or orbitals brings, so the crystal may be unstable against one.", "The hull is built from a list of measured and predicted phases of these elements, in the same method. Most of those were relaxed by a learned potential and then loosely by DFT, which in a few left the potential's cell as it was.", "In our tests the cohesive energies of 22 transition metals missed by 0.4 eV per atom on average, and a compound carries its elements' errors in proportion.", "The states at the Fermi level are averaged over about 0.1 eV.", "A label such as Sc1 counts that element's sites, in the structure's order.", "The formation energy is relative to hcp Sc (ferromagnetic in r²SCAN, unlike the real metal; the moments lower that metal by about 40 meV per Sc atom), ferromagnetic bcc Fe and ferromagnetic fcc Co (lower in r²SCAN than its usual form).", "Our list of phases has no other structure of this formula, so none was compared.", "r²SCAN puts the magnetic metals Cr, Fe and Co too low in energy beside many of their compounds, so one that has been made can seem unstable, most of all where that element is among its competing phases. In our tests, the formation energies of CoSb, Co₂P, Zr₂Co, HfCo₂, FeGe, FeSi and Cr₃Si lay about 0.1 to 0.2 eV per atom above measured ones, but those of Pt's alloys with Cr or Fe (CrPt₃, FePt, FePt₃ and Fe₃Pt) lay about as far below.", "r²SCAN can give a metal moments that are too large, or that the real one lacks, and can choose the wrong order."], "structure": {"cell": {"a": 4.81, "c": 23.617}, "sites": [["Sc", "3a", 0, 0, 0], ["Sc", "3a", 0, 0, 0.1279], ["Sc", "3a", 0, 0, 0.5077], ["Fe", "3a", 0, 0, 0.6291], ["Co", "3a", 0, 0, 0.3152], ["Co", "3a", 0, 0, 0.8154], ["Co", "9b", 0.1657, 0.8343, 0.9005], ["Co", "9b", 0.1681, 0.8319, 0.3973]], "relaxed_in": "r²SCAN", "before_relaxation": {"source": "a calculated one from the Alexandria database", "space_group": "R3m", "cell": {"a": 4.823, "c": 23.618}, "sites": [["Sc", "3a", 0, 0, 0], ["Sc", "3a", 0, 0, 0.1279], ["Sc", "3a", 0, 0, 0.5086], ["Fe", "3a", 0, 0, 0.6307], ["Co", "3a", 0, 0, 0.3157], ["Co", "3a", 0, 0, 0.8157], ["Co", "9b", 0.1663, 0.8337, 0.9006], ["Co", "9b", 0.1679, 0.8321, 0.3978]]}}, "values": {"formation_energy_eV_per_atom": -0.203, "energy_above_hull_meV_per_atom": 40, "cohesive_energy_eV_per_atom": 4.75, "band_gap_eV": 0.0, "states_at_fermi_level_per_eV_per_atom": 0.99, "unenhanced_sommerfeld_coefficient_mJ_per_K2_per_mol_of_atoms": 2.33, "density_g_per_cm3": 6.97, "volume_Å3_per_atom": 13.14, "magnetic_order": "ferromagnetic", "kind_of_order_is_decided_in_this_method": true, "net_moment_μB_per_formula_unit": 13.21, "dimensions_of_bonding": 3, "is_polar": true, "nearest_neighbours_Å": {"Co–Co": 2.38, "Sc–Co": 2.73, "Fe–Co": 2.76}, "neighbours": {"Sc1": "12 Co (3 at 2.73, 3 at 2.81 and 6 at 2.84 Å), 3 Fe at 2.91 Å and 1 Sc at 3.02 Å", "Sc2": "12 Co (3 at 2.82, 6 at 2.84 and 3 at 2.86 Å) and 4 Sc (3 at 2.99 and 1 at 3.02 Å)", "Sc3": "12 Co (6 at 2.78, 3 at 2.84 and 3 at 2.96 Å), 1 Fe at 2.87 Å and 3 Sc at 2.99 Å", "Fe": "12 Co (3 at 2.76, 3 at 2.81 and 6 at 2.82 Å) and 4 Sc (1 at 2.87 and 3 at 2.91 Å)", "Co1": "6 Co (3 at 2.38 and 3 at 2.39 Å), 3 Sc at 2.81 Å and 3 Fe at 2.81 Å [icosahedron]", "Co2": "6 Co (3 at 2.43 and 3 at 2.44 Å) and 6 Sc (3 at 2.82 and 3 at 2.84 Å) [icosahedron]", "Co3": "6 Co at 2.38 to 2.44 Å, 4 Sc (1 at 2.73, 2 at 2.78 and 1 at 2.86 Å) and 2 Fe at 2.82 Å [icosahedron]", "Co4": "6 Co (2 at 2.38, 1 at 2.39 and 3 at 2.43 Å), 1 Fe at 2.76 Å and 5 Sc (4 at 2.84 and 1 at 2.96 Å) [icosahedron]"}, "lowest_mixture_of_other_formulas": [{"formula": "ScCo2", "space_group": "Fd-3m", "share_of_atoms": 0.75, "formation_energy_eV_per_atom": -0.275, "structure_is_from": "the Materials Project"}, {"formula": "Fe3Co4", "space_group": "I4/mmm", "share_of_atoms": 0.194, "formation_energy_eV_per_atom": -0.189, "structure_is_from": "Alexandria"}, {"formula": "Co", "share_of_atoms": 0.056}], "energy_above_that_mixture_meV_per_atom": 40}, "notes_on_the_results": {"notes": ["The relaxed crystal is itself among the listed phases, one from Alexandria."]}, "run_times": {"relaxation_and_ground_state": ["The learned potential PET-OMat, first guess at the structure, which DFT may not use (12 atoms): 11 s on 4 vCPUs (AMD EPYC).", "r²SCAN single point, 3 runs (12 atoms, spin-polarised): from 49 s (64 k-points) to 2.6 min (256 k-points, light settings) on 4 vCPUs (AMD EPYC), summing to 5.0 min.", "r²SCAN single point, 2 runs (spin-polarised, light settings): 98 s (12 atoms, 256 k-points) and 4.4 min (24 atoms, 128 k-points) on 16 vCPUs (AMD EPYC).", "r²SCAN relaxation, 4 runs (spin-polarised): from 31 s (12 atoms, 256 k-points, 7 steps) to 46 s (24 atoms, 128 k-points, 6 steps) on 16 vCPUs (AMD EPYC), summing to 2.6 min.", "r²SCAN single point, 15 runs (12 atoms, 256 k-points, light settings): from 19 s to 96 s (spin-polarised) on 4 vCPUs (AMD EPYC), summing to 11 min.", "r²SCAN single point, 18 runs (spin-polarised): from 14 s to 69 s (both of those: 24 atoms, 128 k-points, light settings) on 16 vCPUs (AMD EPYC), summing to 7.8 min.", "r²SCAN single point, with its SCF unconverged (12 atoms, 256 k-points, spin-polarised, light settings): 5.2 min on 4 vCPUs (AMD EPYC).", "r²SCAN single point with band energies (12 atoms, 500 k-points, bands at 154 k-points, spin-polarised): 40 s on 16 vCPUs (AMD EPYC).", "Together these used 6.0 vCPU-hours."]}}